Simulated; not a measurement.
{"formula": "Ba2AuGa7", "space_group": "P4mm", "property": "relaxed structure and formation energy", "method": {"name": "r²SCAN", "program": "dft", "known_error": "On alloys and other crystals with few anions or none in our tests, it missed measured formation enthalpies by 0.05 eV per atom and volumes by 1.5% on average. Its competing phases and elements may have used any of our builds. Put on one zero, their energies agreed within 0.13 meV per atom in nine of ten, but about one magnetic run in fifty ended in another state."}, "notes": ["A learned potential took the relaxation's first steps, and DFT finished it. No distortion of lower symmetry was looked for, except any that an order of spins or orbitals brings, so the crystal may be unstable against one.", "The values with spin–orbit coupling rest on a further run, with no atom moved. All the others leave it out.", "The hull is built from a list of measured and predicted phases of these elements, in the same method. Most of those were relaxed by a learned potential and then loosely by DFT, which in a few left the potential's cell as it was.", "In our tests the cohesive energies of 22 transition metals missed by 0.4 eV per atom on average, and a compound carries its elements' errors in proportion.", "The states at the Fermi level are averaged over about 0.1 eV.", "A label such as Ba1 counts that element's sites, in the structure's order.", "The formation energy is relative to bcc Ba, fcc Au and α-Ga.", "Our list of phases has no other structure of this formula, so none was compared."], "values": {"formation_energy_eV_per_atom": -0.545, "energy_above_hull_meV_per_atom": 6, "cohesive_energy_eV_per_atom": 3.28, "band_gap_eV": 0.0, "states_at_fermi_level_per_eV_per_atom": 0.28, "unenhanced_sommerfeld_coefficient_mJ_per_K2_per_mol_of_atoms": 0.67, "density_g_per_cm3": 7.09, "volume_Å3_per_atom": 22.49, "magnetic_order": "none", "formation_energy_with_spin_orbit_eV_per_atom": -0.551, "band_gap_with_spin_orbit_eV": 0.0, "states_at_fermi_level_with_spin_orbit_per_eV_per_atom": 0.28, "dimensions_of_bonding": 3, "is_polar": true, "nearest_neighbours_Å": {"Ga–Ga": 2.63, "Au–Ga": 2.64, "Ba–Ga": 3.44}, "neighbours": {"Ba1": "16 Ga at 3.45 to 3.56 Å", "Ba2": "12 Ga (4 at 3.44, 4 at 3.53 and 4 at 3.58 Å) and 4 Au at 3.50 Å", "Au": "5 Ga (4 at 2.64 and 1 at 2.66 Å) and 4 Ba at 3.50 Å", "Ga1": "1 Au at 2.66 Å, 4 Ga at 2.70 Å and 4 Ba at 3.44 Å", "Ga2 and Ga3": "5 Ga at 2.63 to 2.69 Å and 4 Ba at 3.45 to 3.48 Å", "Ga4": "2 Au at 2.64 Å, 6 Ga (2 at 2.69 and 4 at 3.21 Å) and 4 Ba (2 at 3.55 and 2 at 3.58 Å)", "Ga5": "8 Ga (2 at 2.66, 2 at 2.70 and 4 at 3.21 Å) and 4 Ba (2 at 3.53 and 2 at 3.56 Å) [distorted cuboctahedron]"}, "lowest_mixture_of_other_formulas": [{"formula": "BaGa4", "space_group": "I4/mmm", "share_of_atoms": 0.5, "formation_energy_eV_per_atom": -0.509, "structure_is_from": "the Materials Project"}, {"formula": "BaAuGa3", "space_group": "Cmcm", "share_of_atoms": 0.5, "formation_energy_eV_per_atom": -0.594, "structure_is_by_analogy": true}], "energy_above_that_mixture_meV_per_atom": 6}, "structure": {"cell": {"a": 4.533, "c": 10.946}, "sites": [["Ba", "1a", 0, 0, 0], ["Ba", "1b", 0.5, 0.5, 0.5022], ["Au", "1a", 0, 0, 0.3729], ["Ga", "1a", 0, 0, 0.616], ["Ga", "1b", 0.5, 0.5, 0.1175], ["Ga", "1b", 0.5, 0.5, 0.8769], ["Ga", "2c", 0.5, 0, 0.2494], ["Ga", "2c", 0.5, 0, 0.7493]], "relaxed_in": "r²SCAN", "before_relaxation": {"source": "a guess, made by putting other elements into another crystal's structure, and relaxing or resizing it with learned potentials", "space_group": "P4mm", "cell": {"a": 4.54, "c": 10.867}, "sites": [["Ba", "1a", 0, 0, 0], ["Ba", "1b", 0.5, 0.5, 0.4996], ["Au", "1a", 0, 0, 0.3713], ["Ga", "1a", 0, 0, 0.6159], ["Ga", "1b", 0.5, 0.5, 0.1182], ["Ga", "1b", 0.5, 0.5, 0.879], ["Ga", "2c", 0.5, 0, 0.2473], ["Ga", "2c", 0.5, 0, 0.75]]}}, "notes_on_the_results": {"notes": ["The relaxed crystal is itself among the listed phases, one built by analogy with a form of Ca₂AuGa₇.", "No moments survive from a start with parallel spins."]}, "run_times": {"relaxation_and_ground_state": ["The learned potential PET-MAD, first guess at the structure, which DFT may not use (10 atoms): 15 s on 4 vCPUs (AMD EPYC).", "r²SCAN single point, 4 runs (10 atoms): from 11 s (144 k-points, light settings) to 26 s (384 k-points) on 4 vCPUs (AMD EPYC), summing to 76 s.", "r²SCAN relaxation, 2 runs (10 atoms, 4 steps): 10 s (192 k-points) and 16 s (384 k-points) on 16 vCPUs (AMD EPYC).", "r²SCAN single point with band energies (10 atoms, 196 k-points, bands at 121 k-points): 17 s on 16 vCPUs (AMD EPYC).", "r²SCAN single point with density of states (10 atoms, 147 k-points, 1,176-point k-mesh for the density of states): 14 s on 16 vCPUs (AMD EPYC).", "r²SCAN+SOC single point with density of states (10 atoms, 147 k-points, 1,176-point k-mesh for the density of states): 57 s on 16 vCPUs (AMD EPYC).", "Together these used 36 vCPU-minutes."]}}